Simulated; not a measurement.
{"formula": "Ti5Ta5P6", "space_group": "Amm2", "property": "orbital make-up of the electronic states", "method": {"name": "r²SCAN, with Löwdin's projections of the states", "program": "our DFT code", "known_error": "In our tests on 61 crystals, our DFT code and VASP agreed within 0.05 eV on a centre and 1 point on a share nine times in ten, but another choice of orbitals often changes a share by 10 to 60% of itself, and typically moves a centre by 0.1 eV, or by 0.3 for an early metal's d and 0.7 for a metal's p."}, "notes": ["Our DFT code projects the states on free atoms' orbitals, made orthogonal by Löwdin's method, and our own script averages over energy, so counts and shares are approximate.", "A shell's centre is the mean energy of the middle 80% of its filled states, over all its element's atoms, and its marks are the means around their 10% and 90% points. Its count includes its share of the bonds, so a formally empty shell has one too.", "Energies are from the Fermi level, and states are counted down to −17 eV. A shell may have gaps between its marks, so its centre is a mean and needn't be a level. Weight in a distant band can pull a mark far out, and the centre too.", "Densities of states are of both spins, and are converged to about 5%, except beside narrow peaks and in dips. Those at the Fermi level are averaged over about 0.1 eV, so beside a steep edge they take in its tail.", "The rest of the states lies in shells that aren't named, such as most elements' outer s, or in no orbital, as between the atoms. Most metals' empty p shells aren't projected on, so their neighbours' counts and shares take in part of that weight.", "These states are calculated without spin–orbit coupling, which would split Ta 5d."], "values": {"filled_shells": {"Ti 3d": {"electrons_per_atom": 3.1, "centre_eV": -2.27, "lower_mark_eV": -6.6, "upper_mark_eV": -0.3}, "Ta 5d": {"electrons_per_atom": 4.2, "centre_eV": -2.82, "lower_mark_eV": -7.5, "upper_mark_eV": -0.4}, "P 3p": {"electrons_per_atom": 3.6, "centre_eV": -5.1, "lower_mark_eV": -7.1, "upper_mark_eV": -3.1}}, "states_at_the_fermi_level_per_eV_per_atom": 0.58, "mean_states_per_eV_per_atom_in_ranges_from_the_fermi_level": {"−1.5 to 0 eV": 0.62, "−0.3 to 0 eV": 0.68, "0 to 0.3 eV": 0.52, "0 to 1.5 eV": 0.57}, "shares_at_the_fermi_level_percent": {"Ta 5d": 47, "Ti 3d": 39, "P 3p": 5, "the rest": 9}, "states_at_the_fermi_level_per_eV_per_atom_of_its_element": {"Ti 3d": 0.73, "Ta 5d": 0.88, "P 3p": 0.07}}, "structure": {"cell": {"a": 5.078, "b": 12.621, "c": 7.253}, "sites": [["Ti", "2a", 0, 0, 0], ["Ti", "8f", 0.2488, 0.1664, 0.2487], ["Ta", "2b", 0.5, 0, 0.5022], ["Ta", "4d", 0, 0.1274, 0.6204], ["Ta", "4e", 0.5, 0.1242, 0.8737], ["P", "2a", 0, 0, 0.3541], ["P", "2b", 0.5, 0, 0.1432], ["P", "4d", 0, 0.1936, 0.945], ["P", "4e", 0.5, 0.1981, 0.5506]], "relaxed_in": "r²SCAN", "starting_structure": "a calculated one from the Alexandria database"}, "ground_state": {"method": "r²SCAN", "program": "our DFT code", "energy_above_hull_meV_per_atom": 81, "magnetic_order": "none"}, "notes_on_the_results": {"notes": ["Within 1.5 eV of the Fermi level the density of states, per eV and atom and averaged over about 0.1 eV, is highest (0.88) at the upper end of that range. Within 1.5 eV of the Fermi level it is lowest (0.38) at +0.40 eV."]}, "run_times": {"this_property": ["Our DFT code, r²SCAN single point with density of states (16 atoms, 252 k-points, 1,573-point k-mesh for the density of states): 53 s on 16 vCPUs (AMD EPYC)."]}}